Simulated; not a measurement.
{"formula": "Ag3(PO4)2", "space_group": "P2_1/c", "property": "electronic permittivity and Born charges", "method": {"name": "HSE06 perturbation theory, with the ions held, on the structure from r²SCAN, in its magnetic order", "program": "dft", "known_error": "In our tests of HSE06 on 15 magnetic insulators, beside four in which it gave no value or didn't finish, the electronic permittivity was typically 6% from the measured one, and no crystal's mean error was much over 10%, except in two compounds of Eu, whose values were 20 and 51% too high, but no tested crystal had a moment on a 4d or 5d metal."}, "notes": ["The indices and the reflectance, at normal incidence, hold well below the gap and above the vibrations, and the polarisability is by Clausius and Mossotti's relation. A single permittivity is a mean over directions, and the single index and the reflectance follow from the mean electronic permittivity. The principal indices are listed lowest first, and the birefringence is their spread.", "Tensors have x along a and y in the plane of a and b, and a Born tensor is that of the atom at its site's listed position, with a row for each direction of the field. An element's sites are numbered in the structure's order.", "The structure's stability wasn't tested in HSE06.", "The remaining notes are on the crystal's structure and ground state.", "r²SCAN can choose the wrong magnetic order, or give one to a crystal that really has none."], "caution": "Some of these results are doubtful; see the notes after them.", "values": {"electronic_permittivity": 5.53, "refractive_index": 2.35, "principal_refractive_indices": [2.06, 2.348, 2.616], "birefringence": 0.556, "reflectance_below_the_gap": 0.163, "electronic_polarisability_Å3_per_formula_unit": 24.5, "electronic_permittivity_tensor": [[4.57, 0, 0.55], [0, 6.84, 0], [0.55, 0, 5.19]], "born_charges_e": [{"site": "Ag1", "mean": 2.6, "tensor": [[3.08, -0.26, 0.33], [0.28, 3.16, 0.17], [0.41, 0.15, 1.55]]}, {"site": "Ag2", "mean": 2.63, "tensor": [[1.84, 0.42, 0.31], [0.41, 3.27, 0.03], [0.11, -0.06, 2.77]]}, {"site": "P", "mean": 3.77, "tensor": [[4.11, 0.39, -1.01], [1.12, 2.79, 0.93], [0.03, 0.29, 4.4]]}, {"site": "O1", "mean": -1.97, "tensor": [[-1.01, 0.04, -0.08], [-0.25, -2.13, -0.52], [-0.36, -0.75, -2.78]]}, {"site": "O2", "mean": -1.77, "tensor": [[-1.91, -0.4, 0.1], [-0.32, -2.12, 0.05], [-0.07, -0.29, -1.29]]}, {"site": "O3", "mean": -1.94, "tensor": [[-2.61, -0.05, -0.23], [0.55, -2.21, -0.27], [-0.37, -0.38, -1.0]]}, {"site": "O4", "mean": -2.01, "tensor": [[-1.95, -0.87, 0.75], [-0.74, -1.19, -0.1], [0.45, 0.51, -2.88]]}]}, "structure": {"cell": {"a": 5.083, "b": 9.978, "c": 8.27, "beta": 125.44}, "sites": [["Ag", "2a", 0, 0, 0], ["Ag", "4e", 0.2066, 0.1259, 0.6553], ["P", "4e", 0.3386, 0.6773, 0.3435], ["O", "4e", 0.0954, 0.5831, 0.1691], ["O", "4e", 0.2257, 0.6798, 0.8095], ["O", "4e", 0.3249, 0.1725, 0.1241], ["O", "4e", 0.3813, 0.6154, 0.5307]], "relaxed_in": "r²SCAN", "starting_structure": "a guess, made by putting other elements into another crystal's structure, and relaxing or resizing it with learned potentials"}, "ground_state": {"method": "r²SCAN", "program": "dft", "energy_above_hull_meV_per_atom": 21, "magnetic_order": "antiferromagnetic"}, "notes_on_the_results": {"notes": ["Where the gap without exact exchange is narrow or closed, as it is here, HSE06's electronic permittivity can be far off.", "The remaining notes are on the crystal's structure and ground state.", "Without a U, the gap in r²SCAN of a compound with moments on an open d shell can be several times too narrow."]}, "run_times": {"this_property": ["HSE06 single point (52 atoms, 16 k-points, spin-polarised): 2.4 min on 16 vCPUs (Intel Xeon).", "HSE06 DFPT permittivity and Born charges with their ground state (52 atoms, 16 k-points, further k-points of its own for the field's response, spin-polarised): 84 min on 32 vCPUs (Intel Xeon).", "Together these used 46 vCPU-hours."]}}